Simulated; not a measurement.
{"formula": "Nb6FeGa2", "space_group": "P-62m", "property": "magnetic ordering temperature, exchange couplings and magnons", "method": {"name": "r²SCAN linear response, with a classical Monte Carlo", "program": "The DFT code and UppASD 6.0.2"}, "notes": ["The spins are turned slightly, with all the electrons free to relax, and the energy is mapped on E = −Σ J e·e over pairs of unit vectors, so a positive J favours parallel spins.", "The Curie–Weiss temperature is much rougher than an ordering temperature, and can have the wrong sign where couplings compete.", "A coupling's neighbours are the number of such pairs that an atom of its first site has, on average.", "An element's sites are numbered as they come in the structure.", "The remaining notes are on the crystal's structure and ground state.", "r²SCAN puts the magnetic metals Cr, Fe and Co too low in energy beside many of their compounds, so one that has been made can seem unstable, most of all where that element is among its competing phases.", "r²SCAN can give a metal moments that are too large, or that the real one lacks, and can choose the wrong order."], "caution": "Some of these results are doubtful; see the notes after them.", "structure": {"cell": {"a": 7.203, "c": 3.341}, "sites": [["Nb", "3f", 0.4128, 0, 0], ["Nb", "3g", 0.7469, 0, 0.5], ["Fe", "1a", 0, 0, 0], ["Ga", "2d", "1/3", "2/3", 0.5]], "relaxed_in": "r²SCAN", "starting_structure": "a calculated one from the Alexandria database"}, "values": {"curie_temperature_K": 107, "mean_field_temperature_K": 153, "curie_weiss_temperature_K": 153, "model_keeps_the_order": true, "magnon_bandwidth_meV": 157, "mean_spins_by_hirshfeld_partitioning_μB": {"Fe": 0.85}, "chief_couplings": [{"pair": "Fe–Fe", "distance_Å": 3.34, "neighbours": 2, "J_meV": 11.0}, {"pair": "Fe–Fe", "distance_Å": 6.68, "neighbours": 2, "J_meV": 1.5}, {"pair": "Fe–Fe", "distance_Å": 7.2, "neighbours": 6, "J_meV": 0.32}, {"pair": "Fe–Fe", "distance_Å": 7.94, "neighbours": 12, "J_meV": 0.7}, {"pair": "Fe–Fe", "distance_Å": 9.82, "neighbours": 12, "J_meV": 0.14}, {"pair": "Fe–Fe", "distance_Å": 10.02, "neighbours": 2, "J_meV": 1.9}]}, "ground_state": {"method": "r²SCAN", "program": "dft", "energy_above_hull_meV_per_atom": 53, "magnetic_order": "ferromagnetic"}, "notes_on_the_results": {"notes": ["In this calculation it is a metal. The moment on Nb2 (0.18 μB) counts as induced, and not as a spin. Induced moments are by Hirshfeld's partitioning. The spins of Fe are given the atoms' own moments, by Hirshfeld's partitioning, since the DFT code's figure for the moment that turns with each is much smaller, or of the other sign. The magnons depend on that choice, and are rough.", "All of one atom's couplings add up to: Fe +39.6 meV. The model fades them out between 12 and 24 Å, and each sum is of the faded ones, though the chief couplings are given whole.", "In the model this order is stable against every small turn, so no spiral, canting or other order lies lower. But the DFT code, with all the couplings that its k-mesh gives and none faded out, warned that the order is unstable. So it is doubtful that the order holds, though the model keeps it.", "Moments this small change their size as they turn, which the model leaves out, so the temperatures may be wrong by a factor of two or more.", "The magnons are from linear spin-wave theory without anisotropy, and the stiffness D of ħω = Dq² is 907 meV Å², the geometric mean of three principal values that run from 610 to 2000. That is an exchange stiffness A of 0.94 pJ/m. The stiffness is for the crystal's own net moment, which is 0.46 times the sum of the model's spins. With the two so far apart, neither stiffness is given as a value. The higher magnons would be broadened by the electrons' spin flips. The model holds these small moments at a fixed size, so its magnons may be far off.", "The response is on a k-mesh of 735 points, with a smearing of 0.1 eV.", "A metal's distant couplings converge slowly. In our test on 142 metals of up to 16 atoms, by the force theorem, a k-mesh 1.5 times as fine, with the couplings faded out by 36 Å, changed the mean-field temperature by a median 1%. It changed those stiffnesses and magnon speeds that we would give as values by a median 3%, and one in ten by over 14%, and it reversed the order's stability against small turns in 9 of the metals."]}, "run_times": {"this_property": ["r²SCAN single point (9 atoms, 128 k-points, spin-polarised, light settings): 18 s on 4 vCPUs (AMD EPYC).", "r²SCAN single point with exchange couplings (9 atoms, 735 k-points, spin-polarised): 7.2 min on 8 vCPUs (Intel Xeon).", "UppASD, classical Heisenberg Monte Carlo temperature scan with the model's ground state and spin waves (1 spin and 193 couplings per cell, supercells of some thousands of spins): 3.6 min on 2 vCPUs (AMD EPYC).", "Together these used 66 vCPU-minutes."]}}